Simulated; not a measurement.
{"formula": "K2CrH2F8", "space_group": "P2_1/c", "property": "Bader charges", "method": {"name": "r²SCAN+U (U = 1 eV on Cr), with Bader's analysis of the density", "program": "our DFT code", "known_error": "In our tests on over 100 crystals, our DFT code's and VASP's mean charges of an element differed by 0.01 e in the median, and by about 0.3 e at most, in perchlorates, where our DFT code's match a calculation with all the electrons."}, "notes": ["Sites are numbered by element in the order of the structure's list, and are given only where an element's atoms differ by 0.05 e or more.", "A Bader charge is not an oxidation state: in a salt it's usually smaller, and in an alloy it also counts how the atoms share the space.", "Our own script averages the atoms' charges, and gives any maximum of the density on a bond between two like atoms of a non-metal or metalloid to those atoms.", "The remaining notes are on the crystal's structure and ground state.", "In our tests on five chlorides and bromides, the gap in r²SCAN with a U was up to 1.5 eV too narrow. We have tested no fluoride, whose gap may be several eV too narrow.", "r²SCAN+U can choose the wrong magnetic order, or give one to a crystal that really has none."], "caution": "The crystal's structure or ground state is in some doubt; see the notes after the results.", "structure": {"cell": {"a": 5.223, "b": 7.996, "c": 8.448, "beta": 92.1}, "sites": [["K", "4e", 0.4249, 0.1864, 0.7094], ["Cr", "2a", 0, 0, 0], ["H", "4e", 0.1351, 0.6684, 0.0538], ["F", "4e", 0.0916, 0.2258, 0.9632], ["F", "4e", 0.1726, 0.005, 0.1888], ["F", "4e", 0.2973, 0.6087, 0.0623], ["F", "4e", 0.2848, 0.5675, 0.4059]], "relaxed_in": "r²SCAN+U (U = 1 eV on Cr)", "starting_structure": "a calculated one from the Materials Project"}, "values": {"mean_charges_e": {"K": 0.92, "Cr": 2.32, "H": 0.75, "F": -0.71}, "charges_of_unlike_sites_e": {"F1": -0.73, "F2": -0.66, "F3": -0.79, "F4": -0.66}, "mean_basin_volumes_Å3": {"K": 19.1, "Cr": 6.3, "H": 1.0, "F": 16.0}}, "ground_state": {"method": "r²SCAN+U", "program": "our DFT code", "energy_above_hull_meV_per_atom": 0, "magnetic_order": "ferromagnetic", "kind_of_order_is_decided_in_this_method": false}, "notes_on_the_results": {"notes": ["The remaining notes are on the crystal's structure and ground state.", "The magnetic order is undecided, since the lowest states are too close to rank with confidence."]}, "run_times": {"this_property": ["Our DFT code, r²SCAN+U single point with Bader charges (26 atoms, 128 k-points, spin-polarised): 65 s on 16 vCPUs (AMD EPYC)."]}}